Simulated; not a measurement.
{"formula": "LaMgPd2Ga2", "space_group": "P-3m1", "property": "optical response and colour of a metal", "method": {"name": "r²SCAN", "program": "dft", "known_error": "In our tests on 21 metals, its reflectance near 633 nm missed the measured one by 4 percentage points in the median, but by 19 to 28 in copper, TiN and AuAl₂, and in an earlier test by 38 in VN."}, "notes": ["The spectrum is that of independent particles, without local fields or spin–orbit coupling. The free electrons' damping isn't calculated, but taken as 0.1 eV. The transitions between bands are smeared by 0.1 eV, and their lifetimes, which would smooth peaks and dips, are left out.", "A reflectance is a flat surface's at normal incidence, and the colour is that of its mirror reflection in daylight. They and ε are means over polarisations. The film is free-standing and has that mean ε, and the sunlight is AM1.5G. The sphere is far smaller than the wavelength, and a value for a range is a mean over photon energy.", "r²SCAN misplaces the f levels of La, so the transitions from or to them are unreliable.", "The lowest plasmon is taken as the first energy at which ε₁ rises through zero with an ε₂ under 2, or under 5 if that zero is sharp. The strongest peak of energy loss can lie far higher. Over 8 eV ε₁ often grazes zero, so the plasmon can be many eV wide, and another zero could have counted. Its energy hasn't been tested against measurement."], "values": {"unscreened_plasma_energy_of_free_electrons_eV": 4.72, "least_unscreened_plasma_energy_over_polarisations_eV": 3.74, "polarisation_of_plasmon_and_onset": "across c", "lowest_plasmon_eV": 13.1, "interband_onset_eV": null, "reflectance_percent": {"450 nm": 47, "550 nm": 57, "633 nm": 65, "650 nm": 65}, "permittivity_at_633_nm": {"ε1": -9.5, "ε2": 15}, "interband_ε2": {"0.5 eV": 57, "0.75 eV": 41, "1 eV": 27, "1.25 eV": 19, "1.5 eV": 21, "2 eV": 14, "3 eV": 7.2, "5 eV": 7.0}, "plasmonic_quality_−ε1/ε2_at_633_nm": 0.63, "colour_CIELAB": {"L*": 80, "a*": 2, "b*": 11, "C*": 11}, "sunlight_absorbed_by_an_opaque_piece_percent": 38, "daylight_through_a_10_nm_film_percent": 35, "width_of_hyperbolic_range_eV": 0.0, "absorption_of_a_small_sphere_in_water_um2_per_um3": {"400 to 700 nm": 27, "700 to 1350 nm": 5.6}, "mean_interband_ε2_from_800_to_2500_nm": 31}, "structure": {"cell": {"a": 4.372, "c": 7.158}, "sites": [["La", "1a", 0, 0, 0], ["Mg", "1b", 0, 0, 0.5], ["Pd", "2d", "1/3", "2/3", 0.3536], ["Ga", "2d", "1/3", "2/3", 0.7195]], "relaxed_in": "r²SCAN", "starting_structure": "a calculated one from the Alexandria database"}, "ground_state": {"method": "r²SCAN", "program": "dft", "energy_above_hull_meV_per_atom": 24, "magnetic_order": "none"}, "notes_on_the_results": {"notes": ["The free electrons' plasma energy is 4.72 eV (5.1 across c and 3.7 along c). The plasmon is given for light polarised across c, where the crystal conducts best. That polarisation's ε₁ first rises through zero at 3.19 eV, but with an ε₂ of 7.7 that is too damped to count as a plasmon. The lowest zero that is sharp, or has little loss, is the plasmon at 13.10 eV.", "For light polarised across c, the ε₂ of the transitions between bands is already over 1 at 0.3 eV, the lowest energy that is looked at, so no onset is given. A clear window, in which it stays under 1 just above the plasmon, is looked for only where the plasmon lies under 5 eV.", "The absorption of a small sphere of it in water has no strong, clear peak between 0.5 and 5 eV, but rises to 61 μm² per μm³ by 5 eV. The sphere's plasmon needs ε₁ near −3.5 and a small ε₂.", "From 4.37 eV to 5.30 eV, ε₁ is negative for one polarisation and positive for another, and that is the widest of several such stretches. But to count as hyperbolic it has to be larger in size than ε₂ in both, and no such range is 0.05 eV wide. Within that stretch it comes nearest at 5.04 eV, where ε is −1.1 + 6.8i across c and 2.2 + 7.4i along c."]}, "run_times": {"this_property": ["r²SCAN single point with independent-particle optics (6 atoms, 600 k-points, 100 bands, k·p interpolation between the k-points): 57 s on 4 vCPUs (AMD EPYC)."]}}